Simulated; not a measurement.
{"formula": "CsPtSn2", "space_group": "Cmcm", "property": "Bader charges", "method": {"name": "r²SCAN, with Bader's analysis of the density", "program": "our DFT code", "known_error": "In our tests on over 100 crystals, our DFT code's and VASP's mean charges of an element differed by 0.01 e in the median, and by about 0.3 e at most, in perchlorates, where our DFT code's match a calculation with all the electrons."}, "notes": ["A Bader charge is not an oxidation state: in a salt it's usually smaller, and in an alloy it also counts how the atoms share the space.", "Our own script averages the atoms' charges, and gives any maximum of the density on a bond between two like atoms of a non-metal or metalloid to those atoms.", "Electrons between the atoms, as in an electride, count as an atom's unless the density has a maximum there.", "The values leave out spin–orbit coupling."], "values": {"mean_charges_e": {"Cs": 0.7, "Pt": -1.21, "Sn": 0.26}, "mean_basin_volumes_Å3": {"Cs": 37.6, "Pt": 28.3, "Sn": 29.9}}, "structure": {"cell": {"a": 4.394, "b": 14.678, "c": 7.796}, "sites": [["Cs", "4c", 0, 0.0374, 0.25], ["Pt", "4c", 0, 0.7723, 0.25], ["Sn", "8f", 0, 0.3214, 0.0527]], "relaxed_in": "r²SCAN", "starting_structure": "a calculated one from the Alexandria database"}, "ground_state": {"method": "r²SCAN", "program": "our DFT code", "energy_above_hull_meV_per_atom": 30, "magnetic_order": "none"}, "run_times": {"this_property": ["Our DFT code, r²SCAN single point with Bader charges (8 atoms, 400 k-points): 58 s on 4 vCPUs (Intel Xeon)."]}}